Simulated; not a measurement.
{"formula": "La4NiRh3", "space_group": "Pmm2", "property": "orbital make-up of the electronic states", "method": {"name": "r²SCAN, with Löwdin's projections of the states", "program": "our DFT code", "known_error": "In our tests on 61 crystals, our DFT code and VASP agreed within 0.05 eV on a centre and 1 point on a share nine times in ten, but another choice of orbitals often changes a share by 10 to 60% of itself, and typically moves a centre by 0.1 eV, or by 0.3 for an early metal's d and 0.7 for a metal's p."}, "notes": ["Our DFT code projects the states on free atoms' orbitals, made orthogonal by Löwdin's method, and our own script averages over energy, so counts and shares are approximate.", "A shell's centre is the mean energy of the middle 80% of its filled states, over all its element's atoms, and its marks are the means around their 10% and 90% points. Its count includes its share of the bonds, so a formally empty shell has one too.", "Energies are from the Fermi level, and states are counted down to −12 eV, or −17 for La 5d. A shell may have gaps between its marks, so its centre is a mean and needn't be a level. Weight in a distant band can pull a mark far out, and the centre too.", "Densities of states are of both spins, and are converged to about 5%, except beside narrow peaks and in dips. Those at the Fermi level are averaged over about 0.1 eV, so beside a steep edge they take in its tail.", "The rest of the states lies in shells that aren't named, such as most elements' outer s, or in no orbital, as between the atoms. Most metals' empty p shells aren't projected on, so their neighbours' counts and shares take in part of that weight.", "The d shell of La is wide enough to take in part of the neighbours' states, so its weight in the filled states and at the Fermi level can be too high.", "The f shell of La is empty in the free atom, so its count is mixed in from other states, and its weight in the filled states and at the Fermi level depends much on the projection."], "values": {"filled_shells": {"La 5d": {"electrons_per_atom": 2.2, "centre_eV": -2.19, "lower_mark_eV": -3.6, "upper_mark_eV": -0.6}, "La 4f": {"electrons_per_atom": 0.2, "centre_eV": -1.8, "lower_mark_eV": -3.0, "upper_mark_eV": -0.6}, "Ni 3d": {"electrons_per_atom": 8.9, "centre_eV": -1.65, "lower_mark_eV": -2.7, "upper_mark_eV": -1.0}, "Rh 4d": {"electrons_per_atom": 8.4, "centre_eV": -2.32, "lower_mark_eV": -3.2, "upper_mark_eV": -1.2}}, "states_at_the_fermi_level_per_eV_per_atom": 0.42, "mean_states_per_eV_per_atom_in_ranges_from_the_fermi_level": {"−1.5 to 0 eV": 1.08, "−0.3 to 0 eV": 0.34, "0 to 0.3 eV": 0.55, "0 to 1.5 eV": 0.83}, "shares_at_the_fermi_level_percent": {"La 5d": 54, "Rh 4d": 12, "Ni 3d": 6, "La 4f": 5, "the rest": 22}, "states_at_the_fermi_level_per_eV_per_atom_of_its_element": {"La 5d": 0.45, "La 4f": 0.046, "Ni 3d": 0.19, "Rh 4d": 0.14}}, "structure": {"cell": {"a": 3.978, "b": 4.155, "c": 11.353}, "sites": [["La", "1a", 0, 0, 0], ["La", "1b", 0, 0.5, 0.2723], ["La", "1c", 0.5, 0, 0.4986], ["La", "1d", 0.5, 0.5, 0.7731], ["Ni", "1a", 0, 0, 0.7118], ["Rh", "1b", 0, 0.5, 0.5596], ["Rh", "1c", 0.5, 0, 0.2283], ["Rh", "1d", 0.5, 0.5, 0.0408]], "relaxed_in": "r²SCAN", "starting_structure": "a calculated one from the Alexandria database"}, "ground_state": {"method": "r²SCAN", "program": "our DFT code", "energy_above_hull_meV_per_atom": 20, "magnetic_order": "none"}, "notes_on_the_results": {"notes": ["Within 1.5 eV of the Fermi level the density of states, per eV and atom and averaged over about 0.1 eV, is highest (2.77) at the lower end of that range. Within 1.5 eV of the Fermi level it is lowest (0.31) at −0.25 eV."]}, "run_times": {"this_property": ["Our DFT code, r²SCAN single point with density of states (8 atoms, 243 k-points, 1,632-point k-mesh for the density of states): 53 s on 16 vCPUs (AMD EPYC)."]}}